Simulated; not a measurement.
{"property": "capture of carriers at a defect's level", "host": "wurtzite ZnO", "formula": "ZnO", "space_group": "P6_3mc", "defect": "Li on a site of Zn next to N on a site of O", "symbol": "Li_Zn–N_O", "level": "(+2/+1)", "series": ["Capture at the levels of Li_Zn–N_O in wurtzite ZnO", "Capture at the (+2/+1) level of Li_Zn in wurtzite ZnO, alone and with a neighbouring defect", "Capture at the (+2/+1) level of N_O in wurtzite ZnO, alone and with a neighbouring defect"], "method": "Every value is calculated by DFT, and not measured, in our plane-wave PAW DFT code. Each is under its method's name: the screened hybrid HSE06; DD-r²SCAN, which is r²SCAN with a share of 1/ε∞ = 0.229 of unscreened exact exchange; the middle-range hybrid HISS; or plain r²SCAN, whose gap is too narrow. The cell has 140 sites, on r²SCAN's lattice, with one mean-value k-point and smooth cutoffs centred on 510 eV (HSE06 and HISS) and 540 eV (DD-r²SCAN and r²SCAN). Each charge's start came from a search of many sites, shapes and spins in r²SCAN and HSE06, on an earlier build. HSE06 relaxed those starts. To find two states that a downhill path joins, one charge's structure is then given the other charge and relaxed. Each method relaxed both states at those spins, and followed each along the line through the minima, with closed shells kept unpolarised. Lower electronic states were searched for at both minima's structures, and not at the other points. The points take a looser SCF tolerance than the default, which moved a test's energy by under 0.2 meV. Where the carrier leaves its orbital on the defect, the difference of the two curves is extended as a straight line. Levels have Kumagai and Oba's correction (Phys. Rev. B 89, 195205), and count from that method's own band edges. The ions beyond the cell are added, as a second vibration that a point charge displaces, to the relaxation energies, Huang–Rhys factors, light, barriers and cross-sections. Cross-sections follow Alkauskas, Yan and Van de Walle (Phys. Rev. B 90, 075202), on each method's anharmonic curves. All take HSE06's electron–phonon coupling with the bands within 26 meV of the edge, uncorrected for the cell's charge, and a point charge's Sommerfeld factor at HSE06's harmonic mean mass. That analysis is by our own code. There is no spin–orbit coupling, dispersion term, vibrational entropy or narrowing of the gap by vibrations.", "lab_check": {"result": "This kind missed most of the marks that were set before it was compared with measurements. Only its levels passed. The figures are HSE06's, mostly for Si, Ge and GaN, and no gate oxide or silicon nitride was checked.", "levels": "Passed in HSE06 and DD-r²SCAN, and missed in the other two. 55 of 57 were found, and missed by 0.13 eV on average (10% of the gap), and by up to 0.67. DD-r²SCAN's missed by 0.13, HISS's by 0.18 and r²SCAN's by 0.28. Differences within a host missed by 0.14 eV, which is 90% of their mean size, though those over 0.2 eV had the right sign in 93% of pairs. The only three in oxides (Ga₂O₃ and ZnO) were all about 0.4 eV too shallow (34 to 71% of their depth). HSE06's gaps of GaN and AlN are 8% too narrow, and the other hybrids' 5 to 16% too wide. Oxides' gaps may be further off.", "relaxation_energies": "Missed. 20 were too large by 0.17 eV on average (53% of the measured mean), as an offset and not a factor, and the other hybrids' were larger still. In GaN about 0.07 eV of that comes from how the measured ones are defined. Changes within a host were good to 28%, and those over 0.1 eV had the right sign in 96% of pairs. Ten phonon energies were 37% too low, largely as they leave out the ions beyond the cell.", "light": "Missed. All 16 energies were too low, by 0.45 eV on average (17%; DD-r²SCAN's missed by 12% and HISS's by 11%) and by up to 1.3 in ZnO, though changes over 0.2 eV within a host all had the right sign. Ten widths in GaN were within 11% on average, but their order was unreliable.", "cross_sections": "Missed badly. 30 of 44 got a value. The 16 that release under three times their relaxation energy were off by a median factor of 10, and by up to 10⁵. The other 14 were off by a median factor of about 6,000, and by up to 10¹⁰ or more, nearly all too low, as were all 7 at attractive centres.", "barriers": "Missed. The cross-sections' own had a value for only 11, which missed by 0.02 eV on average, or as much as their size. Of the 16 classical barriers on the curves, 8 were under 0.1 eV, and the rest were 0.12 to 2.3 eV. So a high barrier or a small cross-section here doesn't show that the real capture is slow."}, "known_error": "A random sample, of 69 levels of 25 defects, was repeated in HSE06 in a cell about twice as large, at one k-point. In gaps over 2 eV the levels moved by 0.3% of the gap on average, the relaxation energies by 1.5% of their mean and the barriers by 5% of theirs. In narrower gaps those were 1.3%, 7% and 27%, the last mostly in a few cases. Cross-sections typically moved under twofold, but at worst by over 10⁵ (in Ge). By the later, fuller set of those repeats, about one in nine distances between the minima, and one in seven Huang–Rhys factors, moved by 10% or more. Searching 26 crossings in all coordinates changed their barriers by about 20% of their mean, and lowered 5 by over 0.1 eV. In a small cell, VASP's HSE06 repeated 172 sums of the two relaxation energies to 0.3% of their mean in the wider gaps, and to 0.5% in the narrower. In one more it ended in another electronic state, and was 55% higher. A barrier that rests on an extended curve is rough. Searching 61 defects again, with three times the random moves, found a lower state at 7 of their 183 stable charges (4%).", "definitions": "Q is the mass-weighted distance along the straight line from the higher charge's minimum (x = 0) to the lower's (x = 1). A charge's relaxation energy is its energy at the other's structure above its own minimum. Its phonon energy is from the cell's curvature along Q about that minimum, and its Huang–Rhys factor counts the phonons in its relaxation. A barrier on the curves is the least classical energy at which the two states meet, with the carrier at its band's edge. Tunnelling or a crossing off the line can make a real activation energy far lower, and a repulsive centre's field adds to it. Marcus's is (released − λ)²/4λ, for the mean relaxation energy λ, where the two are within twofold. A capture is inverted if it releases more than the final charge's relaxation energy. Light's energies are vertical ones, between the level and that band's edge. They're given where they lie in the gap and both charges keep the carrier on the defect, and don't show that it glows. A width is at half height, for a Gaussian. It takes one vibration along the line for all those in the cell, and so is narrower than they would give wherever soft and stiff ones both take part. A cross-section is for direct capture by many phonons alone, into one final structure, and is the coefficient over √(3kT/m), with the density-of-states mass. It leaves out capture through excited or hydrogen-like states, other vibrations, Auger capture and light, so a real one can be far larger. The carrier is taken to be in its band, though many oxides trap holes by themselves. A host's atom between the sites, with an empty site beside it, has sometimes just swung aside by about 1 Å, with its bonds whole. A small v is a vacancy.", "notes_with_values_in_HSE06_unless_they_name_another_method": ["Some of these results are doubtful; see the notes after them."], "band_gap_eV": {"HSE06": 2.54, "DD-r²SCAN": 3.35, "HISS": 3.46, "r²SCAN": 1.26}, "level_above_valence_band_eV": {"HSE06": 1.23, "DD-r²SCAN": 1.72, "HISS": 1.75, "r²SCAN": 0.29}, "distance_between_the_minima_u½Å": {"HSE06": 4.05, "DD-r²SCAN": 4.06, "HISS": 4.05, "r²SCAN": 3.82}, "longest_move_of_an_atom_Å": {"HSE06": 0.26, "DD-r²SCAN": 0.25, "HISS": 0.25, "r²SCAN": 0.24}, "part_of_each_relaxation_energy_from_ions_beyond_the_cell_eV": 0.21, "states": [{"charge": 2, "net_spin_μB": 2, "structure_in_HSE06": "One O lies between the sites, with 1 N at 1.24 Å, 1 Li at 1.96 Å, 4 Zn at 2.42 to 2.99 Å and 3 O at 2.79 to 3.09 Å. One Li lies 0.53 Å from a 4-fold site of Zn, with 3 O at 1.79 to 1.96 Å and 1 N at 2.14 Å. One N lies 0.93 Å from a 4-fold site of O, with 1 O at 1.24 Å, 1 Li at 2.14 Å and 2 Zn at 2.20 to 2.26 Å. A 4-fold site of O is empty, 1.15 Å from the O, 2.29 Å from the Li and 2.39 Å from the N.", "relaxation_is_a_rough_one_from_an_extended_curve_in": "r²SCAN", "relaxation_energy_eV": {"HSE06": 1.3, "DD-r²SCAN": 1.4, "HISS": 1.51, "r²SCAN": 0.97}, "phonon_energy_meV": {"HSE06": 24, "DD-r²SCAN": 25, "HISS": 26, "r²SCAN": 23}, "Huang_Rhys_factor": {"HSE06": 48.0, "DD-r²SCAN": 50.0, "HISS": 53.0, "r²SCAN": 36.0}}, {"charge": 1, "net_spin_μB": 1, "structure_in_HSE06": "One O lies between the sites, with 1 N at 1.37 Å, 1 Li at 1.96 Å and 2 Zn at 2.12 to 2.14 Å. One Li lies 0.39 Å from a 4-fold site of Zn, with 3 O at 1.82 to 1.96 Å and 1 N at 2.10 Å. One N lies 0.97 Å from a 4-fold site of O, with 1 O at 1.37 Å, 2 Zn at 2.00 to 2.01 Å and 1 Li at 2.10 Å. A 4-fold site of O is empty, 1.06 Å from the O, 2.18 Å from the Li and 2.40 Å from the N.", "relaxation_is_a_rough_one_from_an_extended_curve_in": "HSE06 and r²SCAN", "relaxation_energy_eV": {"HSE06": 1.54, "DD-r²SCAN": 1.62, "HISS": 1.71, "r²SCAN": 1.31}, "phonon_energy_meV": {"HSE06": 29, "DD-r²SCAN": 29, "HISS": 30, "r²SCAN": 27}, "Huang_Rhys_factor": {"HSE06": 50.0, "DD-r²SCAN": 51.0, "HISS": 52.0, "r²SCAN": 43.0}}], "electron_capture": {"reaction": "Li_Zn–N_O(+2) + e⁻ → Li_Zn–N_O(+1)", "centre": "attractive", "energy_released_eV": {"HSE06": 1.31, "DD-r²SCAN": 1.63, "HISS": 1.71, "r²SCAN": 0.97}, "barrier_rests_on_an_extended_curve_in": "HSE06 and r²SCAN", "barrier_on_the_curves_eV": {"HSE06": 0.01, "DD-r²SCAN": 0.0, "HISS": 0.0, "r²SCAN": 0.02}, "Marcus's_barrier_eV": {"HSE06": 0.0, "DD-r²SCAN": 0.0, "HISS": 0.0, "r²SCAN": 0.01}, "absorbed_light_that_frees_the_carrier_eV": {"DD-r²SCAN": 3.03, "HISS": 3.22}, "doubts_on_the_cross_section": "The coupling along the line is very weak, as it is where symmetry forbids it, so other vibrations, or a band just past the edge, may carry the capture. An attractive centre often captures much faster through its hydrogen-like states.", "direct_multiphonon_cross_section_at_300_K_cm²": {"HSE06": 4.2e-16, "DD-r²SCAN": 6.3e-16, "HISS": 6e-16, "r²SCAN": 2.3e-16}, "its_range_among_the_hybrids_in_decades": 0.2, "in_HSE06": {"coupling_eV_per_u½Å": 0.0015, "coupling_taken_at": "Li_Zn–N_O(+1)", "Sommerfeld_factor_at_300_K": 18.0, "coefficient_at_300_K_cm³_per_s": 9.8e-09, "cross_section_cm²": {"150 K": 9.3e-16, "450 K": 2.5e-16}, "its_activation_energy_near_300_K_eV": -0.03}}, "hole_capture": {"reaction": "Li_Zn–N_O(+1) + h⁺ → Li_Zn–N_O(+2)", "centre": "repulsive", "energy_released_eV": {"HSE06": 1.23, "DD-r²SCAN": 1.72, "HISS": 1.75, "r²SCAN": 0.29}, "barrier_on_the_curves_eV": {"HSE06": 0.0, "DD-r²SCAN": 0.03, "HISS": 0.01}, "Marcus's_barrier_eV": {"HSE06": 0.01, "DD-r²SCAN": 0.01, "HISS": 0.0, "r²SCAN": 0.16}, "emitted_light_eV": {"DD-r²SCAN": 0.32, "HISS": 0.24}, "absorbed_light_that_frees_the_carrier_eV": {"DD-r²SCAN": 3.34, "HISS": 3.46}, "no_cross_section": "No usable electron–phonon coupling was obtained."}, "agreement_between_methods": {"the_level_lies": {"in the gap's lower half": "HSE06 and r²SCAN", "in the gap's upper half": "DD-r²SCAN and HISS"}, "the_lower_barrier_on_the_curves_is": {"neither, within 0.05 eV or both too high": "HSE06, DD-r²SCAN and HISS", "the electron's": "r²SCAN"}, "the_electron's_capture_is": {"not inverted": "HSE06 and r²SCAN", "inverted": "DD-r²SCAN and HISS"}, "the_hole's_capture_is": {"not inverted": "HSE06 and r²SCAN", "inverted": "DD-r²SCAN and HISS"}, "range_of_λ_among_the_hybrids_as_percent_of_its_mean": 13}, "atoms_in_HSE06": {"orbital_that_takes_the_carrier": "By Löwdin's projections at x = 0.5 and one k-point, which can make like atoms differ, it has 50% on N1 (mostly p) and 24% on O1 (mostly p), and 1% on the half of the atoms that is furthest from the defect.", "bonds_and_near_distances_that_change_most_Å_from_+2_to_+1": ["Zn4–O1 2.515 → 2.137", "Zn3–O1 2.423 → 2.121", "Zn2–N1 2.260 → 2.011", "Zn1–N1 2.201 → 2.003", "O1–N1 1.242 → 1.369", "Zn2–O4 1.921 → 1.992"], "columns": "atom | place at x = 0, in Å from the defect's middle | move to x = 1, in Å | moments at x = 0 and 1, in μB | Bader charges likewise", "nearest_atoms": ["Li1 | 0.84 -0.84 0.78 | -0.10 0.06 -0.10 | 0.03 0.02 | 0.88 0.89", "N1 | -0.98 -0.70 -0.34 | -0.07 0.04 -0.07 | 1.06 0.61 | -0.16 -0.53", "O1 | -0.31 0.34 -0.28 | -0.01 0.16 -0.09 | 0.60 0.23 | -0.66 -0.84", "O2 | 2.13 -1.63 -0.17 | -0.02 0.02 0.00 | 0.00 0.00 | -1.36 -1.36", "O3 | 0.48 -0.68 2.52 | -0.01 0.00 -0.04 | 0.01 0.01 | -1.36 -1.36", "Zn1 | -2.99 -0.51 0.54 | 0.17 -0.03 -0.02 | 0.07 0.03 | 1.30 1.26", "Zn2 | -1.17 -1.56 -2.42 | 0.07 0.02 0.21 | 0.07 0.03 | 1.30 1.27", "Zn3 | -1.49 2.27 0.57 | 0.12 -0.15 -0.08 | 0.02 0.01 | 1.30 1.31", "Zn4 | 0.42 1.18 -2.54 | -0.04 -0.06 0.24 | 0.02 0.01 | 1.30 1.31", "Zn5 | 2.42 2.34 0.61 | -0.01 -0.01 -0.01 | 0.00 0.00 | 1.26 1.26", "O4 | -2.81 -0.64 -2.79 | 0.03 -0.01 -0.01 | 0.02 0.02 | -1.29 -1.30"]}, "curves_in_HSE06": {"columns": "x | Q in u½Å | the cell's energy in eV above its own minimum, of Li_Zn–N_O(+2) | of Li_Zn–N_O(+1). Brackets mark a point that the curve leaves out, as one charge's electrons are changing their state there or before it, and a dash one that wasn't obtained.", "points": ["-1.40 | -5.67 | 2.615 | –", "-1.05 | -4.25 | 1.417 | –", "-0.70 | -2.85 | 0.613 | –", "-0.35 | -1.42 | 0.147 | (1.561)", "0.00 | 0.00 | 0.000 | (1.314)", "0.25 | 1.01 | 0.072 | 0.774", "0.50 | 2.02 | 0.283 | 0.359", "0.75 | 3.03 | 0.626 | 0.094", "1.00 | 4.05 | 1.092 | 0.000", "1.31 | 5.30 | (1.799) | 0.163", "1.58 | 6.41 | (2.353) | 0.628", "1.85 | 7.49 | – | 1.433", "2.11 | 8.53 | – | 2.642"]}, "host_crystal": {"primitive_cell_Å": ["3.2354 0.0000 0.0000", "-1.6177 2.8020 0.0000", "0.0000 0.0000 5.2115"], "supercell_matrix": [[2, 4, -1], [1, -3, -1], [-4, -3, -1]], "nearest_image_Å": 12.4, "means_over_directions_in_r²SCAN": {"optical_permittivity": 4.36, "static_permittivity": 9.08, "mean_longitudinal_optical_phonon_meV": 70}, "masses_of_one_band_and_valley_in_HSE06": {"electron": {"density_of_states": 0.25, "harmonic_mean": 0.25}, "hole": {"density_of_states": 1.7, "harmonic_mean": 0.7}}}, "notes_on_the_results": {"notes_with_values_in_HSE06_unless_they_name_another_method": ["This Li_Zn–N_O(+2) lies 0.03 eV above the lowest that was found at that charge. The level between the two charges' lowest states is at 1.26 eV from the valence band's edge.", "Li_Zn–N_O(+1) is never the lowest charge (a negative U), by at least 0.10 eV: +2 and -1 are equal at 1.16 eV from the valence band's edge.", "When the lowest Li_Zn–N_O(+2) was given an electron, it relaxed to a state 0.36 eV above the lowest Li_Zn–N_O(+1)."]}, "run_times": ["HSE06 relaxation and search for lower electronic states in our DFT code, 4 runs (140 atoms): 19 to 49 s each on one H100.", "HSE06 in our DFT code: both charges' relaxations, the points of both curves, and the searches for lower electronic states (140 atoms): 255 s on one H100.", "HSE06 relaxation of the perfect supercell, and band edges in the primitive cell, in our DFT code (140 atoms): 13 s on one H200.", "HSE06 electron–phonon couplings with the band edges in our DFT code (140 atoms): 133 s on one H100.", "DD-r²SCAN in our DFT code: both charges' relaxations, the points of both curves, and the searches for lower electronic states (140 atoms): 313 s on one H100.", "DD-r²SCAN relaxation of the perfect supercell, and band edges in the primitive cell, in our DFT code (140 atoms): 17 s on one H200.", "HISS in our DFT code: both charges' relaxations, the points of both curves, and the searches for lower electronic states (140 atoms): 302 s on one H100.", "HISS relaxation of the perfect supercell, and band edges in the primitive cell, in our DFT code (140 atoms): 26 s on one H200.", "r²SCAN in our DFT code: both charges' relaxations, the points of both curves, and the searches for lower electronic states (140 atoms): 981 s on 32 vCPUs (AMD EPYC 9755).", "r²SCAN relaxation of the perfect supercell, and band edges in the primitive cell, in our DFT code (140 atoms): 12 s on 32 vCPUs (AMD EPYC)."]}